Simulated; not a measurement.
{"material": "amorphous SiO₂/largely crystalline HfO₂ with an oxide layer of 75% Ga and 25% Sn", "family": "dipole layers between amorphous silica and largely crystalline hafnia", "design": {"dopant": "Ga", "codopant": "Sn", "share": 25}, "added_cations_1e14_per_cm2": {"Ga": 5.44, "Sn": 1.81}, "method": "Learned potentials made this structure. NEP89 quenched the two films, and PET-MAD relaxed them, and then, with every mass set to 25 u, melted the middle of the stack at 5000 K, held it at 3200 K for 4.5 ps, cooled it to 1400 K in 9 ps and then to 100 K, and relaxed it. r²SCAN at 500 eV (PAW, Γ point, dipole correction) then relaxed it for up to 12 steps, towards 0.12 eV/Å. Atoms tagged 0 stayed where the potentials put them, and those tagged 2 moved as one body. The undoped stacks' and crystalline oxides' values were calculated beforehand in the DFT code, with the same PAW files. A threshold shift is the vacuum step of a blank, which is the same stack with a layer of HfO₂, less this stack's.", "check_against_measurements": "This method missed its check: for six elements, differences between mean shifts were 0.32 V off, where 0.25 was allowed and predicting no change gives 0.44. That supports a large change's direction, and not its size. The other quantities are unchecked. No measured shift was compared for Ga. No measured shift was compared for Sn.", "limits": "There is no silicon channel, gate metal or fixed charge, and the layer was put at the interface by hand. The potentials have no explicit long-range electrostatics. PET-MAD's energies favour large dipoles more than r²SCAN's do, so it probably exaggerates differences between layers. The slab's free faces can set its gap. The melt's height is fixed by an assumed volume for each oxide, which the added thickness mostly repeats.", "note": "This is one small glass. Its step scatters from glass to glass by 0.6 to 1.2 V, depending on the layer, so only the mean of many is a prediction. A state's shares are as the DFT code divides it among the atoms, and another division would give other shares.", "zero_of_the_shifts": "The blank only adds HfO₂ to HfO₂, which should shift nothing, yet its vacuum step lies 0.26 ± 0.05 V from that of the stack with no layer, for an unknown cause. So the zero of these shifts is unsure by about that much, and those from the blank were mostly more negative than the measured ones.", "threshold_shift_of_all_cells_V": {"mean": 0.078, "standard_error": 0.067, "cells": 119, "mean_from_the_stack_with_no_layer": 0.344}, "r2SCAN": {"vacuum_step_hafnia_less_silica_eV": -1.339, "slab_gap_eV": 2.589, "highest_filled_state_shares": {"Si": 0.0, "O": 0.58, "Hf": 0.05, "Ga": 0.0, "Sn": 0.36}, "lowest_empty_state_shares": {"Si": 0.01, "O": 0.52, "Hf": 0.37, "Ga": 0.05, "Sn": 0.05}, "threshold_shift_V": 0.179, "largest_force_left_eV_per_angstrom": 0.106, "dopants": {"Ga": {"effective_coordination_number": 3.79, "oxygen_bond_angstrom": 1.842, "share_of_its_oxygens_on_Si": 0.5, "share_of_its_oxygens_on_Hf": 0.55}, "Sn": {"effective_coordination_number": 4.04, "oxygen_bond_angstrom": 2.097, "share_of_its_oxygens_on_Si": 0.14, "share_of_its_oxygens_on_Hf": 0.86}}, "Si_O_Si_bridges": 40, "oxygens_on_one_Si": 16, "O_O_bonds": 1}, "structure_from_the_learned_potentials": {"cell_angstrom": [10.5, 10.5, 29.0], "elements": "Si Si O O Si O Si O Si Si O O O O O O Si O O Si O O Si O O O O O Si O O O O Si O O Si Si O O Si O Si Si O O Si Si O O O O O O Si O O O O O O O Si O O Si O Si Si O O Si O O O O O O Hf O Hf O O O Hf O O O O O O O Hf O O Hf O O O Hf O Hf Hf Hf Hf O Hf O Hf Hf O Hf O O O O O Hf O O Hf Hf O O Hf Hf O O O O O O O O O Hf Hf O O O Hf O Hf Hf O O O Ga O Ga Ga O Ga Sn O O O O Sn Ga O O O O Ga", "tags": "010100001110000111011110010011111110011000011100010101100011100111101110222111122111211111221222111121221221211221212112212121111211122211211112111111111111111111111", "positions_angstrom": [[4.026, 0.804, 6.104], [7.728, 4.275, 11.206], [7.85, 9.579, 5.258], [7.804, 5.31, 9.952], [6.425, 9.243, 6.016], [7.815, 1.216, 8.472], [9.622, 6.257, 5.934], [5.628, 2.714, 8.752], [2.913, 6.671, 13.126], [2.355, 2.805, 10.697], [0.377, 6.354, 11.204], [0.784, 2.546, 5.414], [5.471, 4.987, 5.465], [0.204, 5.222, 5.233], [9.85, 6.064, 7.552], [6.56, 7.563, 9.683], [6.76, 1.875, 9.535], [1.619, 8.52, 9.374], [6.724, 6.075, 7.526], [6.636, 6.062, 9.126], [10.205, 4.421, 9.555], [3.519, 3.748, 10.15], [0.017, 4.752, 11.105], [9.876, 7.841, 5.587], [8.093, 5.905, 5.424], [0.508, 9.74, 15.515], [2.8, 4.302, 5.353], [1.184, 4.244, 7.426], [7.405, 8.437, 10.702], [5.879, 0.746, 10.328], [1.664, 6.171, 9.098], [2.004, 1.862, 9.426], [2.874, 6.091, 16.428], [4.64, 3.992, 9.038], [5.32, 5.31, 9.638], [3.598, 0.368, 7.638], [8.024, 10.09, 8.382], [1.59, 7.177, 10.392], [4.48, 6.542, 13.447], [4.524, 2.376, 5.948], [1.084, 0.961, 5.717], [5.212, 10.276, 5.632], [9.383, 9.387, 5.828], [5.834, 0.111, 11.808], [9.189, 4.383, 11.971], [2.922, 1.97, 11.932], [1.238, 4.073, 5.814], [2.177, 0.593, 8.427], [4.113, 4.438, 7.605], [2.089, 0.369, 13.825], [6.049, 7.687, 5.618], [2.717, 7.169, 11.581], [2.629, 0.649, 5.236], [8.232, 9.554, 9.88], [6.911, 4.571, 15.842], [6.734, 9.429, 7.618], [9.28, 9.691, 7.433], [1.032, 0.646, 7.304], [7.566, 2.788, 10.588], [1.216, 3.711, 11.412], [1.91, 9.946, 9.68], [10.432, 10.447, 5.135], [4.257, 4.004, 6.048], [4.359, 10.426, 12.452], [6.547, 4.547, 12.255], [9.458, 8.167, 12.712], [6.753, 1.03, 12.772], [0.467, 5.274, 8.446], [3.418, 1.043, 13.106], [6.412, 9.109, 11.773], [0.285, 8.993, 12.28], [6.55, 6.152, 5.931], [5.516, 9.749, 23.053], [7.982, 8.33, 21.71], [2.967, 9.873, 23.166], [7.166, 10.291, 15.576], [9.245, 1.13, 14.776], [0.157, 1.179, 21.091], [4.412, 2.642, 16.074], [10.49, 9.901, 23.209], [9.818, 1.326, 22.856], [9.438, 6.701, 18.733], [0.277, 8.205, 21.155], [7.059, 5.104, 17.343], [9.585, 4.664, 22.723], [0.39, 7.085, 16.418], [5.394, 4.297, 15.232], [1.494, 6.298, 19.324], [5.506, 1.168, 17.047], [0.293, 4.717, 21.05], [3.078, 6.53, 23.094], [8.006, 4.478, 21.539], [6.341, 1.168, 18.863], [0.582, 2.989, 23.003], [8.451, 6.356, 23.184], [6.738, 9.934, 21.483], [4.294, 6.192, 18.837], [0.105, 1.157, 17.197], [5.448, 4.952, 21.052], [1.35, 4.901, 15.45], [5.546, 1.274, 21.247], [4.359, 8.218, 19.036], [4.221, 8.212, 22.604], [1.911, 2.985, 21.477], [0.679, 7.881, 18.205], [2.734, 8.24, 21.19], [1.623, 9.936, 21.56], [0.705, 2.899, 14.881], [4.273, 1.026, 22.857], [9.923, 1.075, 19.031], [8.308, 8.205, 16.607], [9.643, 8.005, 22.761], [0.391, 6.416, 23.065], [4.264, 9.139, 15.494], [2.812, 4.778, 21.249], [0.862, 4.568, 17.57], [5.799, 1.716, 23.865], [5.972, 4.764, 19.044], [9.934, 6.962, 13.688], [8.669, 2.936, 23.565], [6.947, 6.304, 21.666], [10.201, 4.852, 19.089], [8.057, 0.846, 22.135], [9.591, 2.982, 19.193], [4.341, 4.913, 22.758], [9.103, 6.74, 15.395], [7.265, 5.838, 14.821], [7.245, 9.899, 19.565], [4.093, 1.849, 14.32], [3.497, 2.99, 22.928], [1.366, 10.292, 19.411], [6.724, 2.961, 19.452], [7.629, 3.166, 15.551], [5.57, 6.742, 23.041], [2.751, 1.122, 21.336], [1.704, 6.44, 21.496], [9.041, 10.225, 16.406], [9.672, 9.334, 18.377], [6.029, 4.269, 23.545], [2.221, 2.882, 19.348], [2.865, 4.839, 18.095], [6.999, 6.569, 19.625], [7.861, 8.105, 18.586], [6.858, 2.783, 22.625], [2.737, 3.657, 16.265], [9.743, 4.839, 15.445], [4.439, 10.443, 19.138], [1.19, 9.229, 13.819], [2.927, 1.12, 16.809], [3.132, 7.855, 15.984], [5.606, 9.84, 16.374], [4.569, 3.679, 18.005], [9.353, 2.994, 15.095], [1.334, 1.142, 15.6], [5.888, 8.529, 17.794], [8.177, 0.911, 17.895], [8.624, 9.077, 13.789], [2.371, 7.877, 14.183], [2.818, 1.027, 18.826], [7.836, 0.23, 13.892], [2.668, 8.411, 17.823], [5.309, 8.342, 20.856], [8.496, 7.61, 11.555], [2.067, 5.398, 13.668], [5.791, 5.38, 13.607]]}, "structure_after_r2SCAN": {"cell_angstrom": [10.5, 10.5, 29.0], "elements": "Si Si O O Si O Si O Si Si O O O O O O Si O O Si O O Si O O O O O Si O O O O Si O O Si Si O O Si O Si Si O O Si Si O O O O O O Si O O O O O O O Si O O Si O Si Si O O Si O O O O O O Hf O Hf O O O Hf O O O O O O O Hf O O Hf O O O Hf O Hf Hf Hf Hf O Hf O Hf Hf O Hf O O O O O Hf O O Hf Hf O O Hf Hf O O O O O O O O O Hf Hf O O O Hf O Hf Hf O O O Ga O Ga Ga O Ga Sn O O O O Sn Ga O O O O Ga", "tags": "010100001110000111011110010011111110011000011100010101100011100111101110222111122111211111221222111121221221211221212112212121111211122211211112111111111111111111111", "positions_angstrom": [[4.026, 0.804, 6.104], [7.815, 4.278, 11.216], [7.85, 9.579, 5.258], [7.87, 5.303, 9.944], [6.425, 9.243, 6.016], [7.815, 1.216, 8.472], [9.622, 6.257, 5.934], [5.628, 2.714, 8.752], [3.118, 6.651, 13.121], [2.423, 2.779, 10.695], [0.52, 6.3, 11.243], [0.784, 2.546, 5.414], [5.471, 4.987, 5.465], [0.204, 5.222, 5.233], [9.85, 6.064, 7.552], [6.683, 7.55, 9.717], [6.784, 1.896, 9.544], [1.681, 8.516, 9.404], [6.724, 6.075, 7.526], [6.694, 6.059, 9.136], [10.268, 4.41, 9.581], [3.513, 3.793, 10.123], [0.114, 4.717, 11.133], [9.876, 7.841, 5.587], [8.093, 5.905, 5.424], [0.734, 9.732, 15.464], [2.8, 4.302, 5.353], [1.184, 4.244, 7.426], [7.544, 8.426, 10.73], [5.979, 0.766, 10.396], [1.671, 6.191, 9.07], [2.029, 1.858, 9.419], [3.177, 5.99, 16.413], [4.66, 4.008, 9.037], [5.374, 5.307, 9.64], [3.598, 0.368, 7.638], [8.024, 10.09, 8.382], [1.697, 7.15, 10.412], [4.69, 6.479, 13.385], [4.524, 2.376, 5.948], [1.084, 0.961, 5.717], [5.212, 10.276, 5.632], [9.383, 9.387, 5.828], [6.031, 0.117, 11.876], [9.272, 4.37, 11.971], [3.11, 1.929, 11.848], [1.238, 4.073, 5.814], [2.177, 0.593, 8.427], [4.113, 4.438, 7.605], [2.303, 0.402, 13.793], [6.049, 7.687, 5.618], [2.862, 7.136, 11.563], [2.629, 0.649, 5.236], [8.292, 9.565, 9.867], [7.121, 4.577, 15.948], [6.734, 9.429, 7.618], [9.28, 9.691, 7.433], [1.032, 0.646, 7.304], [7.624, 2.812, 10.558], [1.267, 3.626, 11.447], [1.938, 9.939, 9.685], [10.432, 10.447, 5.135], [4.257, 4.004, 6.048], [4.58, 10.474, 12.558], [6.67, 4.54, 12.294], [9.669, 8.179, 12.712], [7.009, 1.012, 12.798], [0.467, 5.274, 8.446], [3.617, 1.126, 13.116], [6.557, 9.096, 11.801], [0.528, 8.95, 12.277], [6.55, 6.152, 5.931], [5.845, 9.708, 23.188], [8.311, 8.289, 21.846], [3.296, 9.832, 23.302], [7.447, 10.206, 15.65], [9.432, 1.134, 14.865], [0.486, 1.132, 21.225], [4.618, 2.513, 16.156], [10.818, 9.859, 23.344], [10.147, 1.285, 22.992], [9.822, 6.571, 18.839], [0.589, 8.132, 21.314], [7.266, 5.163, 17.429], [9.914, 4.622, 22.859], [0.67, 7.092, 16.399], [5.628, 4.244, 15.311], [1.891, 6.288, 19.453], [5.796, 1.045, 17.11], [0.56, 4.773, 21.242], [3.407, 6.489, 23.229], [8.335, 4.437, 21.675], [6.67, 1.033, 18.903], [0.91, 2.948, 23.138], [8.78, 6.315, 23.319], [7.067, 9.893, 21.618], [4.605, 6.087, 18.959], [0.444, 1.052, 17.273], [5.786, 4.876, 21.191], [1.638, 4.816, 15.497], [5.875, 1.233, 21.383], [4.69, 8.148, 19.142], [4.55, 8.171, 22.74], [2.24, 2.944, 21.612], [0.992, 7.722, 18.267], [3.063, 8.198, 21.326], [1.952, 9.895, 21.695], [0.939, 2.832, 14.946], [4.602, 0.985, 22.992], [10.333, 0.878, 19.128], [8.612, 8.135, 16.675], [9.972, 7.964, 22.896], [0.72, 6.374, 23.2], [4.709, 8.869, 15.499], [3.14, 4.736, 21.385], [1.092, 4.733, 17.51], [6.128, 1.675, 24.0], [6.235, 4.702, 19.137], [10.106, 6.962, 13.679], [8.998, 2.894, 23.7], [7.276, 6.263, 21.802], [10.693, 4.561, 19.226], [8.386, 0.805, 22.271], [9.878, 2.789, 19.289], [4.67, 4.872, 22.894], [9.395, 6.701, 15.428], [7.494, 5.813, 14.896], [7.617, 9.788, 19.704], [4.289, 2.035, 14.249], [3.826, 2.949, 23.063], [1.703, 10.122, 19.576], [6.947, 2.855, 19.46], [7.898, 3.186, 15.748], [5.898, 6.701, 23.176], [3.08, 1.08, 21.471], [2.033, 6.399, 21.631], [9.34, 10.148, 16.463], [10.015, 9.219, 18.431], [6.358, 4.228, 23.68], [2.05, 3.48, 19.536], [3.124, 4.794, 18.2], [7.335, 6.483, 19.761], [8.229, 7.966, 18.677], [7.187, 2.742, 22.761], [2.938, 3.506, 16.392], [10.022, 4.81, 15.37], [4.869, 10.197, 19.226], [1.459, 9.231, 13.802], [3.31, 0.862, 16.571], [3.435, 7.751, 16.017], [5.916, 9.678, 16.474], [4.84, 3.662, 18.023], [9.586, 2.975, 15.163], [1.617, 1.099, 15.641], [6.25, 8.377, 17.891], [8.514, 0.774, 17.981], [8.851, 9.112, 13.76], [2.64, 7.88, 14.174], [3.236, 0.949, 18.843], [8.051, 0.235, 13.977], [3.021, 8.29, 17.848], [5.646, 8.233, 21.008], [8.698, 7.649, 11.536], [2.28, 5.385, 13.678], [5.989, 5.336, 13.72]]}, "run_times": ["melt and quench of 2 cells with the learned potential PET-MAD, 64 runs (165 atoms): 4,170 to 7,216 s each on 4 vCPUs (AMD EPYC).", "r²SCAN relaxation, 128 runs (165 atoms): 129 to 1,462 s each on 16 vCPUs (AMD EPYC, Intel Xeon).", "HSE06 single point, 4 runs (165 atoms): 573 to 1,313 s each on 16 vCPUs (AMD EPYC, Intel Xeon)."]}